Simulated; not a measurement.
{"formula": "BaTa(PO4)2", "space_group": "C2/m", "property": "barrier to an ion's migration", "of": {"ion": "Ba", "charge": 2, "mechanism": "vacancy", "path": "the easiest"}, "method": {"name": "r²SCAN in a supercell, on paths from nudged elastic bands in the learned potential PET-OMat", "program": "The DFT code, with UPET 0.3.1 and ASE 3.30 for the paths", "known_error": ""}, "notes": ["The barrier is the least energy, above the lowest form of one isolated vacancy, at which the hops that were found join into an endless path. The energy to make the vacancy, its binding to other defects, and zero-point motion are left out.", "The supercell has 48 atoms and repeats every 9.5 Å, with the crystal's lattice held. The vacancy is made by removing Ba²⁺, against a uniform background charge, so no polaron goes with it.", "The potential's own figures come from structures that the learned potential PET-OMat relaxed and DFT didn't. The potential was trained on PBE, and has no notion of charge.", "The search follows a limited number of forms and hops, and can miss a lower path.", "Fixed settings of the search for hops, unless a run says otherwise: BFGS relaxes the defect's forms to 0.015 eV/Å or for 150 steps, whichever comes first. Each hop is first relaxed halfway along, in up to 5 of the roomiest ways past the atoms in between. Only hops that may bear on a barrier, and a few more, get a band, by one of those ways. Another way gets one only if its middle lies below that band's top, so a lower way can be missed. A band starts with 5 to 9 images between its ends, and has springs of 1 eV/Å² and the improved tangent. FIRE moves it to 0.3 eV/Å or for 25 steps, and then, with its top image climbing and looser limits for the others, to 0.04 eV/Å or for 80 steps. A band that passes a resting place is split there. A top image that hasn't settled is then moved on its own, by BFGS. A hop is given up if its ends relax to other places, if over 0.12 eV/Å is left on its top image, or if an atom jumps over 2.2 Å between images. In a larger cell BFGS relaxes each form and saddle to 0.01 eV/Å or for 110 steps, with a saddle kept from moving along its unstable mode, or along its band if none is found. It counts as lost there if its fastest atom's distance to one of its 4 nearest neighbours changes by over 0.3 Å. Any band still running 120 minutes into the search is stopped, and so is any relaxation at 180 minutes.", "Fixed settings of the denser bands in PET-OMat: up to 12 hops that still have no saddle, and may decide the easiest path or the barrier that was asked for, get such bands from two starts, and keep the lower. Those have 7 to 35 images between their ends, whatever number the run has set, and springs of 5 eV/Å². FIRE moves them whole for up to 250 steps, and only then do their top images climb, by BFGS. They are given up 220 minutes into the search, and in this potential the search's other two limits on time are 180 minutes longer than usual.", "Fixed settings of DFT's correction of a hop: it takes up to 10 quasi-Newton steps, which start from the potential's force constants and move no atom over 0.2 Å. They end once the next is predicted to change the energy by under 0.02 eV, or 0.06 after the last that is allowed, and that change is added. A saddle whose first forces reach 0.15 eV/Å (rms) is also tested by a step off it, if any step is left.", "The values leave out spin–orbit coupling.", "The remaining notes are on the crystal's structure and ground state.", "The magnetic orders were compared without spin–orbit coupling, which is strong on Ta, and can change which is lowest.", "r²SCAN can choose the wrong magnetic order, or give one to a crystal that really has none."], "caution": "Some of these results are doubtful; see the notes after them.", "structure": {"cell": {"a": 8.424, "b": 5.249, "c": 7.971, "beta": 95.15}, "sites": [["Ba", "2a", 0, 0, 0], ["Ta", "2c", 0, 0, 0.5], ["P", "4i", 0.3655, 0, 0.7171], ["O", "4i", 0.2272, 0, 0.5753], ["O", "4i", 0.311, 0, 0.8924], ["O", "8j", 0.035, 0.2579, 0.3076]], "relaxed_in": "r²SCAN", "starting_structure": "a calculated one from the Alexandria database"}, "values": {"barrier_eV": 1.77, "path_crosses_the_crystal": "in the ab plane", "hops_calculated_in_DFT": [{"between": "two Ba sites", "length_Å": 4.96, "direction": "along ⟨110⟩", "saddle_above_the_lowest_form_eV": 1.77}], "neighbours_of_the_moving_ion": {"at_the_limiting_saddle": "4 O at 2.50 to 2.82 Å, 2 more O at 3.01 to 3.08 Å and 2 P at 3.14 Å", "nearest_other_atom_there": "O at 3.68 Å", "nearest_O_there_had_they_not_moved": "1.67 to 3.18 Å", "nearest_O_when_it_is_on_its_lattice_site": "10 at 2.79 to 3.15 Å"}, "by_the_learned_potential_alone": {"barrier_without_size_correction_eV": 1.81, "energies_along_the_limiting_hop_without_size_correction_eV": [0.0, 0.19, 0.65, 1.21, 1.63, 1.81, 1.65, 1.26, 0.71, 0.21, 0.0], "limiting_hop_bows_by_Å": 0.2}}, "ground_state": {"method": "r²SCAN", "program": "dft", "energy_above_hull_meV_per_atom": 72, "magnetic_order": "antiferromagnetic"}, "notes_on_the_results": {"notes": ["The barrier isn't corrected for the strain between the defect and its periodic copies, which is often worth 0.1 eV. The potential's correction, from a cell of 288 atoms (16.9 Å), wasn't applied, since not every form and saddle could be followed into that cell. By a sum over point charges, the charge's interaction with its copies makes the barrier too high by about 2.6 eV divided by the static permittivity, which wasn't calculated.", "The supercell's net moment is 0.0 μB with the vacancy at rest, and 0.0 at the saddle. Each was started from one pattern of spins, and other states of the spins or orbitals, which weren't searched, could shift the barrier.", "On the potential's vacancy and saddle, r²SCAN found forces of 1.16 eV/Å (rms). Relaxing them in r²SCAN moved atoms by up to 0.14 Å. That took 2 steps for the vacancy and 3 steps for the saddle.", "Of 2 candidate hops, the potential has a finished band for 1. Those with no finished band include one of 5.25 Å along b, whose roughly relaxed middle lies at 2.79 eV.", "No barrier is given for all three directions, since Ba's sites don't join up in all three directions by hops of up to 7.0 Å, the longest that the search follows in so small a supercell.", "To the potential this lattice is squeezed, with a mean pressure of 2.2 GPa, which can shift its own values. PET-OMat takes no spins as input, and learned mostly from parallel ones.", "In the supercell the potential has 1.81 eV for the saddle that limits its own easiest path, and on the same structures, with no atom moved, a second potential, MACE-MPA-0, has 1.82 eV.", "The remaining notes are on the crystal's structure and ground state.", "Without a U, the gap in r²SCAN of a compound with moments on an open d shell can be several times too narrow."]}, "run_times": {"this_property": ["The learned potential PET-OMat, relaxations and nudged elastic bands for a vacancy's hops, then single points of the smaller cell in MACE-MPA-0 (47 atoms, at least 1 path, minima and saddles relaxed again with 287 atoms): 3.2 min on 16 vCPUs (Intel Xeon).", "The learned potential PET-OMat, finite-difference Hessian to precondition DFT's steps, 2 runs (47 atoms): 22 to 28 s each on 4 vCPUs (Intel Xeon).", "r²SCAN single point, 8 runs (47 atoms, 9 k-points, spin-polarised, charged cell): 15 to 50 s each on 16 vCPUs, summing to 3.6 min.", "Together these used 1.9 vCPU-hours."]}}